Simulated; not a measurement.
{"formula": "Rb2LiRuF6", "space_group": "Fm-3m", "property": "orbital make-up of the electronic states", "method": {"name": "r²SCAN, with Löwdin's projections of the states", "program": "our DFT code", "known_error": "In our tests on 61 crystals, our DFT code and VASP agreed within 0.05 eV on a centre and 1 point on a share nine times in ten, but another choice of orbitals often changes a share by 10 to 60% of itself, and typically moves a centre by 0.1 eV, or by 0.3 for an early metal's d and 0.7 for a metal's p."}, "notes": ["Our DFT code projects the states on free atoms' orbitals, made orthogonal by Löwdin's method, and our own script averages over energy, so counts and shares are approximate.", "A shell's centre is the mean energy of the middle 80% of its filled states, over all its element's atoms, and its marks are the means around their 10% and 90% points. Its count includes its share of the bonds, so a formally empty shell has one too.", "What a shell has below the lowest energy that is counted, as in the 2s bands of N, O and F, is left out, so its count can be short.", "Energies are from the valence-band top, and states are counted down to −12 eV, or −17 for Rb 4p. A shell may have gaps between its marks, so its centre is a mean and needn't be a level. Weight in a distant band can pull a mark far out, and the centre too.", "The shares of the highest filled and the lowest empty state are means over any states that are degenerate with them. Those within 0.3 eV can differ, since a flatter band nearby can outweigh that state.", "The rest of the states lies in shells that aren't named, such as most elements' outer s, or in no orbital, as between the atoms. Most metals' empty p shells aren't projected on, so their neighbours' counts and shares take in part of that weight.", "These states are calculated without spin–orbit coupling, which would split Rb 4p.", "The remaining notes are on the crystal's structure and ground state.", "r²SCAN can choose the wrong magnetic order, or give one to a crystal that really has none."], "caution": "The crystal's structure or ground state is in some doubt; see the notes after the results.", "values": {"filled_shells": {"Rb 4p": {"electrons_per_atom": 6.0, "centre_eV": -10.02, "lower_mark_eV": -10.2, "upper_mark_eV": -9.2}, "Ru 4d": {"electrons_per_atom": 6.1, "centre_eV": -2.36, "lower_mark_eV": -6.7, "upper_mark_eV": -0.1}, "F 2p": {"electrons_per_atom": 5.7, "centre_eV": -5.03, "lower_mark_eV": -6.6, "upper_mark_eV": -3.9}}, "shares_within_0.3_eV_of_the_valence_band_top_percent": {"Ru 4d": 79, "F 2p": 20, "the rest": 1}, "shares_within_0.3_eV_of_the_conduction_band_bottom_percent": {"Ru 4d": 83, "F 2p": 16, "the rest": 1}, "shares_of_the_highest_filled_state_percent": {"Ru 4d": 78, "F 2p": 21, "the rest": 1}, "shares_of_the_lowest_empty_state_percent": {"Ru 4d": 83, "F 2p": 16, "the rest": 1}}, "structure": {"cell": {"a": 8.242}, "sites": [["Rb", "8c", 0.25, 0.25, 0.25], ["Li", "4a", 0, 0, 0], ["Ru", "4b", 0.5, 0.5, 0.5], ["F", "24e", 0.2556, 0, 0]], "relaxed_in": "r²SCAN", "starting_structure": "a calculated one from the Materials Project"}, "ground_state": {"method": "r²SCAN", "program": "our DFT code", "energy_above_hull_meV_per_atom": 13, "magnetic_order": "antiferromagnetic", "kind_of_order_is_decided_in_this_method": false}, "notes_on_the_results": {"notes": ["The highest energy at which Rb 4p holds most of the states is −9.72 eV, and the next band begins 2.40 eV above that.", "The remaining notes are on the crystal's structure and ground state.", "The magnetic order is undecided, since the lowest states are too close to rank with confidence.", "A distortion to a lower symmetry strains the crystal by up to 0.7% and shifts atoms by up to 0.03 Å, which is averaged out in the structure that is given.", "Without a U, the gap in r²SCAN of a compound with moments on an open d shell can be several times too narrow.", "The ground state leaves out spin–orbit coupling, which is strong on Ru, and can change or remove the moments, and with them the order and any gap."]}, "run_times": {"this_property": ["Our DFT code, r²SCAN single point with density of states (20 atoms, 100 k-points, 700-point k-mesh for the density of states, spin-polarised): 64 s on 16 vCPUs (Intel Xeon)."]}}